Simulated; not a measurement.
{"series": "Core levels after adsorption of SiH2Cl2 on hydroxylated Al₂O₃", "what_changes": "its form and face", "about": "These values are gathered from the members' own records, and the series may have further members that aren't given here. A pair of members is compared in the methods that have both. The methods disagree on it if two put it in opposite orders, each by more than any stated margin, and it's otherwise too close to tell if one is within that margin. Signs are counted likewise. A percentage is null where the mean size is within the margin. Agreement between methods doesn't show that they're right.", "quantities": [{"quantity": "Si 2p3/2 binding energy from the clean face's vacuum level, in eV", "methods_and_checks": ["Plane-wave PAW DFT in VASP 6.6.1, as the difference of total energies with and without a core hole, corrected on a surface for the hole's periodic images. Each functional takes the same structure, which r²SCAN+rVV10 in our DFT code relaxed, mostly from a learned potential's proposal. Each element's binding energies are tied to one measured line, so the functionals' agreement on their size shows little, and it's their changes between members that test them. The runs have a frozen core, and on our test molecules r²SCAN's 2p shifts of Al, Si, P and S were on average 6 to 7% larger than all-electron PySCF's, by up to 0.6 eV, and some metals' were off by as large a share or more. A small shift whose initial- and final-state parts nearly cancel can be off by a larger one. A member with unlike atoms of an element gives the sort that its note names. Unless the quantity names an element, that atom can be of another element from one member to the next, as the one that binds comes first. Outside metals each face has its own zero, its vacuum level, so a change of binding energy between faces includes that of their potentials, and spectra wouldn't show it as it stands. Members can differ in their site and coverage, and their own records have the known errors."], "members": [{"member": "hydroxylated α-Al₂O₃(0001), with 15.3 bridging OH per nm²", "note": "2p3/2 of Si in SiH2Cl2, bonded to 2 H and 2 Cl, and to O of the surface; its sort is unchecked against measurements", "r²SCAN": 106.35, "HSE06": 106.41, "PBEsol": 106.19}, {"member": "amorphous Al₂O₃ with 7.2 OH per nm²", "note": "2p3/2 of Si in SiH2Cl2, bonded to 2 H and 2 Cl, and to O of the surface; its sort is unchecked against measurements", "r²SCAN": 107.38, "HSE06": 107.44, "PBEsol": 107.18}], "agreement": {"margin": 0.1, "all methods": {"on_each_member's_sign": {"agree": 2, "disagree": 0}, "on_each_pair's_order": {"agree": 1, "disagree": 0}}, "HSE06 against r²SCAN": {"on_each_member's_sign": {"agree": 2, "disagree": 0}, "on_each_pair's_order": {"agree": 1, "disagree": 0}, "mean_difference": 0.06, "mean_absolute_difference_as_percent_of_the_mean_size": 0.1, "mean_absolute_difference_in_changes_between_members_as_percent_of_their_mean_size": 0.0}, "PBEsol against r²SCAN": {"on_each_member's_sign": {"agree": 2, "disagree": 0}, "on_each_pair's_order": {"agree": 1, "disagree": 0}, "mean_difference": -0.18, "mean_absolute_difference_as_percent_of_the_mean_size": 0.2, "mean_absolute_difference_in_changes_between_members_as_percent_of_their_mean_size": 3.9}}}, {"quantity": "shift from free SiH2Cl2's Si bonded to 2 H and 2 Cl, in eV", "methods_and_checks": ["Plane-wave PAW DFT in VASP 6.6.1, as the difference of total energies with and without a core hole, corrected on a surface for the hole's periodic images. Each functional takes the same structure, which r²SCAN+rVV10 in our DFT code relaxed, mostly from a learned potential's proposal. Each element's binding energies are tied to one measured line, so the functionals' agreement on their size shows little, and it's their changes between members that test them. The runs have a frozen core, and on our test molecules r²SCAN's 2p shifts of Al, Si, P and S were on average 6 to 7% larger than all-electron PySCF's, by up to 0.6 eV, and some metals' were off by as large a share or more. A small shift whose initial- and final-state parts nearly cancel can be off by a larger one. A member with unlike atoms of an element gives the sort that its note names. Unless the quantity names an element, that atom can be of another element from one member to the next, as the one that binds comes first. Outside metals each face has its own zero, its vacuum level, so a change of binding energy between faces includes that of their potentials, and spectra wouldn't show it as it stands. Members can differ in their site and coverage, and their own records have the known errors."], "members": [{"member": "hydroxylated α-Al₂O₃(0001), with 15.3 bridging OH per nm²", "note": "2p3/2 of Si in SiH2Cl2, bonded to 2 H and 2 Cl, and to O of the surface; counted from free SiH2Cl2's Si bonded to 2 H and 2 Cl; its sort is unchecked against measurements", "r²SCAN": -2.5, "HSE06": -2.47, "PBEsol": -2.54}, {"member": "amorphous Al₂O₃ with 7.2 OH per nm²", "note": "2p3/2 of Si in SiH2Cl2, bonded to 2 H and 2 Cl, and to O of the surface; counted from free SiH2Cl2's Si bonded to 2 H and 2 Cl; its sort is unchecked against measurements", "r²SCAN": -1.47, "HSE06": -1.45, "PBEsol": -1.56}], "agreement": {"margin": 0.1, "all methods": {"on_each_member's_sign": {"agree": 2, "disagree": 0}, "on_each_pair's_order": {"agree": 1, "disagree": 0}}, "HSE06 against r²SCAN": {"on_each_member's_sign": {"agree": 2, "disagree": 0}, "on_each_pair's_order": {"agree": 1, "disagree": 0}, "mean_difference": 0.025, "mean_absolute_difference_as_percent_of_the_mean_size": 1.3, "mean_absolute_difference_in_changes_between_members_as_percent_of_their_mean_size": 1.0}, "PBEsol against r²SCAN": {"on_each_member's_sign": {"agree": 2, "disagree": 0}, "on_each_pair's_order": {"agree": 1, "disagree": 0}, "mean_difference": -0.065, "mean_absolute_difference_as_percent_of_the_mean_size": 3.3, "mean_absolute_difference_in_changes_between_members_as_percent_of_their_mean_size": 4.9}}}, {"quantity": "Cl 2p3/2 binding energy from the clean face's vacuum level, in eV", "methods_and_checks": ["Plane-wave PAW DFT in VASP 6.6.1, as the difference of total energies with and without a core hole, corrected on a surface for the hole's periodic images. Each functional takes the same structure, which r²SCAN+rVV10 in our DFT code relaxed, mostly from a learned potential's proposal. Each element's binding energies are tied to one measured line, so the functionals' agreement on their size shows little, and it's their changes between members that test them. The runs have a frozen core, and on our test molecules r²SCAN's 2p shifts of Al, Si, P and S were on average 6 to 7% larger than all-electron PySCF's, by up to 0.6 eV, and some metals' were off by as large a share or more. A small shift whose initial- and final-state parts nearly cancel can be off by a larger one. A member with unlike atoms of an element gives the sort that its note names. Unless the quantity names an element, that atom can be of another element from one member to the next, as the one that binds comes first. Outside metals each face has its own zero, its vacuum level, so a change of binding energy between faces includes that of their potentials, and spectra wouldn't show it as it stands. Members can differ in their site and coverage, and their own records have the known errors."], "members": [{"member": "hydroxylated α-Al₂O₃(0001), with 15.3 bridging OH per nm²", "note": "2p3/2 of Cl in SiH2Cl2, bonded to Si; its sort is unchecked against measurements", "r²SCAN": 202.82, "HSE06": 202.76, "PBEsol": 202.88}, {"member": "amorphous Al₂O₃ with 7.2 OH per nm²", "note": "2p3/2 of Cl in SiH2Cl2, bonded to Si; the mean of 1 at 203.55 and 1 at 204.85 in r²SCAN; its sort is unchecked against measurements", "r²SCAN": 204.2, "HSE06": 204.17, "PBEsol": 204.18}], "agreement": {"margin": 0.1, "all methods": {"on_each_member's_sign": {"agree": 2, "disagree": 0}, "on_each_pair's_order": {"agree": 1, "disagree": 0}}, "HSE06 against r²SCAN": {"on_each_member's_sign": {"agree": 2, "disagree": 0}, "on_each_pair's_order": {"agree": 1, "disagree": 0}, "mean_difference": -0.045, "mean_absolute_difference_as_percent_of_the_mean_size": 0.0, "mean_absolute_difference_in_changes_between_members_as_percent_of_their_mean_size": 2.2}, "PBEsol against r²SCAN": {"on_each_member's_sign": {"agree": 2, "disagree": 0}, "on_each_pair's_order": {"agree": 1, "disagree": 0}, "mean_difference": 0.02, "mean_absolute_difference_as_percent_of_the_mean_size": 0.0, "mean_absolute_difference_in_changes_between_members_as_percent_of_their_mean_size": 5.8}}}, {"quantity": "shift from free SiH2Cl2's Cl bonded to Si, in eV", "methods_and_checks": ["Plane-wave PAW DFT in VASP 6.6.1, as the difference of total energies with and without a core hole, corrected on a surface for the hole's periodic images. Each functional takes the same structure, which r²SCAN+rVV10 in our DFT code relaxed, mostly from a learned potential's proposal. Each element's binding energies are tied to one measured line, so the functionals' agreement on their size shows little, and it's their changes between members that test them. The runs have a frozen core, and on our test molecules r²SCAN's 2p shifts of Al, Si, P and S were on average 6 to 7% larger than all-electron PySCF's, by up to 0.6 eV, and some metals' were off by as large a share or more. A small shift whose initial- and final-state parts nearly cancel can be off by a larger one. A member with unlike atoms of an element gives the sort that its note names. Unless the quantity names an element, that atom can be of another element from one member to the next, as the one that binds comes first. Outside metals each face has its own zero, its vacuum level, so a change of binding energy between faces includes that of their potentials, and spectra wouldn't show it as it stands. Members can differ in their site and coverage, and their own records have the known errors."], "members": [{"member": "hydroxylated α-Al₂O₃(0001), with 15.3 bridging OH per nm²", "note": "2p3/2 of Cl in SiH2Cl2, bonded to Si; counted from free SiH2Cl2's Cl bonded to Si; its sort is unchecked against measurements", "r²SCAN": -3.63, "HSE06": -3.68, "PBEsol": -3.57}, {"member": "amorphous Al₂O₃ with 7.2 OH per nm²", "note": "2p3/2 of Cl in SiH2Cl2, bonded to Si; the mean of 1 at -2.91 and 1 at -1.60 in r²SCAN; counted from free SiH2Cl2's Cl bonded to Si; its sort is unchecked against measurements", "r²SCAN": -2.26, "HSE06": -2.27, "PBEsol": -2.27}], "agreement": {"margin": 0.1, "all methods": {"on_each_member's_sign": {"agree": 2, "disagree": 0}, "on_each_pair's_order": {"agree": 1, "disagree": 0}}, "HSE06 against r²SCAN": {"on_each_member's_sign": {"agree": 2, "disagree": 0}, "on_each_pair's_order": {"agree": 1, "disagree": 0}, "mean_difference": -0.03, "mean_absolute_difference_as_percent_of_the_mean_size": 1.0, "mean_absolute_difference_in_changes_between_members_as_percent_of_their_mean_size": 2.9}, "PBEsol against r²SCAN": {"on_each_member's_sign": {"agree": 2, "disagree": 0}, "on_each_pair's_order": {"agree": 1, "disagree": 0}, "mean_difference": 0.025, "mean_absolute_difference_as_percent_of_the_mean_size": 1.2, "mean_absolute_difference_in_changes_between_members_as_percent_of_their_mean_size": 5.1}}}, {"quantity": "shift from the substrate's own line, of a surface atom that the species has changed, in eV", "methods_and_checks": ["Plane-wave PAW DFT in VASP 6.6.1, as the difference of total energies with and without a core hole, corrected on a surface for the hole's periodic images. Each functional takes the same structure, which r²SCAN+rVV10 in our DFT code relaxed, mostly from a learned potential's proposal. Each element's binding energies are tied to one measured line, so the functionals' agreement on their size shows little, and it's their changes between members that test them. The runs have a frozen core, and on our test molecules r²SCAN's 2p shifts of Al, Si, P and S were on average 6 to 7% larger than all-electron PySCF's, by up to 0.6 eV, and some metals' were off by as large a share or more. A small shift whose initial- and final-state parts nearly cancel can be off by a larger one. A member with unlike atoms of an element gives the sort that its note names. Unless the quantity names an element, that atom can be of another element from one member to the next, as the one that binds comes first. Outside metals each face has its own zero, its vacuum level, so a change of binding energy between faces includes that of their potentials, and spectra wouldn't show it as it stands. Members can differ in their site and coverage, and their own records have the known errors."], "members": [{"member": "hydroxylated α-Al₂O₃(0001), with 15.3 bridging OH per nm²", "note": "1s of surface O bonded to H and Al, and to Si of the species; its sort is unchecked against measurements", "r²SCAN": 2.82, "HSE06": 2.83, "PBEsol": 2.63}, {"member": "amorphous Al₂O₃ with 7.2 OH per nm²", "note": "1s of surface O bonded to H and Al, and to Si of the species; its sort is unchecked against measurements", "r²SCAN": 2.36, "HSE06": 2.35, "PBEsol": 2.28}], "agreement": {"margin": 0.1, "all methods": {"on_each_member's_sign": {"agree": 2, "disagree": 0}, "on_each_pair's_order": {"agree": 1, "disagree": 0}}, "HSE06 against r²SCAN": {"on_each_member's_sign": {"agree": 2, "disagree": 0}, "on_each_pair's_order": {"agree": 1, "disagree": 0}, "mean_difference": 0.0, "mean_absolute_difference_as_percent_of_the_mean_size": 0.4, "mean_absolute_difference_in_changes_between_members_as_percent_of_their_mean_size": 4.3}, "PBEsol against r²SCAN": {"on_each_member's_sign": {"agree": 2, "disagree": 0}, "on_each_pair's_order": {"agree": 1, "disagree": 0}, "mean_difference": -0.135, "mean_absolute_difference_as_percent_of_the_mean_size": 5.2, "mean_absolute_difference_in_changes_between_members_as_percent_of_their_mean_size": 23.9}}}]}